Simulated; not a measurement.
{"formula": "Nd3CuSnS7", "space_group": "P6_3", "property": "surface energy and band edges", "of": {"face": "(1 0 -1 0)", "termination": "S, with S at 0.42 Å and Nd at 1.06 Å beneath it as cut"}, "method": {"name": "r²SCAN on a slab, with HSE06 for the band edges that are marked so", "program": "our DFT code", "known_error": "In our tests on ten faces, ionisation energies were on average 0.4 eV off in HSE06 and 0.8 in r²SCAN, and up to 1.1 and 1.7 too low (MgO), and seven faces' affinities 0.3 and 0.4 eV off on average, and up to 0.9 and 1.2; the surface energy is untested."}, "notes": ["The cut breaks 12.7 Nd–S (2.93 to 3.15 Å) bonds per nm², for the two new faces together.", "The band edges leave out the 4f levels of Nd, which may really lie in the gap and set the ionisation energy or the affinity.", "The slab is bare and stoichiometric. A learned potential (PET-OMat) chose its cut and starting positions, from which r²SCAN relaxed it, with its middle held. A reconstruction may have been missed.", "The values leave out spin–orbit coupling.", "The remaining notes are on the crystal's structure and ground state.", "Nd is calculated as trivalent, with its 4f electrons held in the core, so their moment and levels are left out. Its PAW file is pslibrary's, regenerated with an added f projector that was set by agreement with VASP.", "r²SCAN puts Cu's and Ag's filled d levels too high, so such a compound's gap is typically 0.6 to 1.1 eV too narrow, and can close.", "The ground state's values with spin–orbit coupling are our DFT code's without it, plus the changes that VASP finds in r²SCAN, since our DFT code can't add it with our PAW files that hold 4f electrons in the core."], "values": {"surface_energy_J_per_m2": 0.62, "ionisation_energy_eV": 5.67, "electron_affinity_eV": 3.63, "ionisation_energy_hse06_eV": 6.13, "electron_affinity_hse06_eV": 3.39, "gap_at_face_eV": 2.03, "tensile_surface_stress_averaged_over_directions_N_per_m": 1.0, "outer_atoms_move_out_from_slab_middle_A": {"S": -0.14}}, "structure": {"cell": {"a": 10.079, "c": 6.232}, "sites": [["Nd", "6c", 0.144, 0.3589, 0], ["Cu", "2a", 0, 0, 0.0827], ["Sn", "2b", "1/3", "2/3", 0.4294], ["S", "2b", "1/3", "2/3", 0.8096], ["S", "6c", 0.0875, 0.568, 0.26], ["S", "6c", 0.1054, 0.2545, 0.5607]], "relaxed_in": "r²SCAN", "starting_structure": "a calculated one from the Materials Project", "slab": {"atoms": 72, "thickness_A": 26.2, "surface_cell": {"a": 6.23, "b": 10.08, "gamma": 90.0}}}, "ground_state": {"method": "r²SCAN", "program": "our DFT code", "energy_above_hull_meV_per_atom": 0, "magnetic_order_without_4f_moments": "none"}, "notes_on_the_results": {"notes": ["Another cut of this face gives 0.68 J/m²."]}, "run_times": {"this_property": ["The learned potential PET-OMat, first guess at the structure, which DFT may not use (24 atoms): 8 s on 4 vCPUs (Intel Xeon).", "The learned potential PET-OMat, screening and relaxations of candidate slabs, 4 runs (at most 128 atoms): from 65 s (1 face) to 7.5 min (13 faces) on 16 vCPUs, summing to 13 min.", "Our DFT code, r²SCAN relaxation in a fixed cell, 14 runs (cell with vacuum): from 28 s (48 atoms, 6 k-points, 4 steps) to 15 min (144 atoms, 12 k-points, 7 steps) on 16 vCPUs, summing to 36 min.", "Our DFT code, r²SCAN single point, 26 runs: from 14 s (48 atoms, 16 k-points) to 17 min (144 atoms, 24 k-points, cell with vacuum) on 16 vCPUs, summing to 63 min.", "Our DFT code, r²SCAN single point, 7 runs: from 16 s (24 atoms, 16 k-points) to 90 s (24 atoms, 40 k-points) on 4 vCPUs, summing to 4.7 min.", "Our DFT code, r²SCAN single point with band energies, 4 runs (8 k-points, bands at 14 k-points, cell with vacuum): from 93 s (72 atoms) to 3.1 min (96 atoms) on 16 vCPUs (AMD EPYC), summing to 9.1 min.", "Our DFT code, r²SCAN single point with band energies, 2 runs (24 atoms, bands at 1 k-point): 17 s (16 k-points) and 26 s (36 k-points) on 4 vCPUs (AMD EPYC).", "Our DFT code, HSE06 single point with band energies (24 atoms, 36 k-points, bands at 2 k-points): 2.2 min on 32 vCPUs (AMD EPYC).", "Our DFT code, HSE06 single point, 4 runs (cell with vacuum): from 19 min (48 atoms, 4 k-points) to 30 min (72 atoms, 2 k-points) on 16 vCPUs (AMD EPYC), summing to 90 min.", "Our DFT code, HSE06 single point, 2 runs (cell with vacuum): 12 min (72 atoms, 2 k-points) and 2.1 h (96 atoms, 4 k-points) on 32 vCPUs (AMD EPYC).", "Together these used 130 vCPU-hours.", "These runs were for 8 cuts of its faces together."]}}